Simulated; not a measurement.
{"formula": "Ba3Cd2As4", "space_group": "C2/m", "property": "surface energy and work function", "of": {"face": "(0 1 0)", "termination": "Ba3Cd2As4, with Ba3Cd2As4 at 2.30 Å beneath it as cut"}, "method": {"name": "r²SCAN+rVV10 on a slab", "program": "dft", "known_error": "In our r²SCAN tests, work functions were 0.2 eV too low on average and up to 0.7 (37 faces of 16 crystals), and five elements' mean surface energies within 21% of measurement; compounds' are untested."}, "notes": ["The surface stress is rough: in our test on one face of a metal, it went from 0.8 to 1.9 N/m with the mesh and the thickness.", "The cut breaks 13.9 Ba–As (3.33 to 3.54 Å) and 3.5 Cd–As (2.74 Å) bonds per nm², for the two new faces together.", "The slab is bare and stoichiometric. A learned potential (PET-OMat) chose its cut and starting positions, from which r²SCAN+rVV10 relaxed it. A reconstruction may have been missed, and no other thickness was tried."], "caution": "The crystal's structure or ground state is in some doubt; see the notes after the results.", "structure": {"cell": {"a": 17.075, "b": 4.6, "c": 7.29, "beta": 112.24}, "sites": [["Ba", "2a", 0, 0, 0], ["Ba", "4i", 0.1425, 0, 0.5782], ["Cd", "4i", 0.3313, 0, 0.0292], ["As", "4i", 0.2073, 0, 0.1907], ["As", "4i", 0.4946, 0, 0.3256]], "relaxed_in": "r²SCAN+rVV10", "starting_structure": "a measured one from the Crystallography Open Database", "slab": {"atoms": 45, "thickness_A": 11.5, "surface_cell": {"a": 7.29, "b": 15.83, "gamma": 87.0}}}, "values": {"surface_energy_J_per_m2": 0.87, "work_function_eV": 3.26, "tensile_surface_stress_averaged_over_directions_N_per_m": 0.4, "outer_atoms_move_out_from_slab_middle_A": {"As": {"least": -0.06, "greatest": 0.18}, "Ba": {"least": -0.2, "greatest": 0.01}, "Cd": -0.02}}, "ground_state": {"method": "r²SCAN+rVV10", "program": "dft", "energy_above_hull_meV_per_atom": 0, "magnetic_order": "none"}, "notes_on_the_results": {"notes": ["The remaining notes are on the crystal's structure and ground state.", "The ground state's bands, in r²SCAN+rVV10, touch or overlap only slightly, and that functional can close a real gap."]}, "run_times": {"this_property": ["The learned potential PET-OMat, first guess at the structure, which DFT may not use (9 atoms): 11 s on 4 vCPUs (AMD EPYC).", "The learned potential PET-OMat, screening and relaxations of candidate slabs, 3 runs (at most 128 atoms): from 39 s (1 face) to 4.1 min (15 faces) on 16 vCPUs (AMD EPYC), summing to 5.5 min.", "r²SCAN+rVV10 relaxation in a fixed cell, 3 runs (cell with vacuum): from 17 s (18 atoms, 40 k-points, 4 steps) to 2.1 min (36 atoms, 16 k-points, 5 steps) on 16 vCPUs, summing to 3.5 min.", "r²SCAN+rVV10 single point, 6 runs: from 43 s (36 atoms, 36 k-points, cell with vacuum) to 2.0 min (9 atoms, 928 k-points) on 16 vCPUs, summing to 6.3 min.", "r²SCAN+rVV10 single point with band energies (36 atoms, 36 k-points, bands at 14 k-points, cell with vacuum): 2.5 min on 16 vCPUs (Intel Xeon).", "Together these used 4.8 vCPU-hours.", "These runs were for 3 cuts of its faces together."]}}